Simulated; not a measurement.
{"formula": "Rb2Pb2AsP", "space_group": "P3m1", "property": "band gap", "method": {"name": "HSE06, without phonons or spin–orbit coupling, but for the values that name the coupling", "program": "dft", "known_error": "In our tests on 56 compounds of Tl, Pb or Bi, HSE06 without spin–orbit coupling missed the measured gap by 0.5 eV on average, and was usually too wide."}, "notes": ["HSE06's band edges were sought on its k-mesh, at points where the ground state's bands lie at or near their edges, and where its own levels pointed to a narrower gap. So a place that symmetry doesn't fix is usually taken from those bands, and is only rough.", "The change that spin–orbit coupling makes to the gap is from HSE06 made self-consistent with it.", "In our tests on 16 gaps under 4 eV, HSE06 with the coupling was 0.2 eV narrower than measured on average, and it can be 1 eV narrower in an ionic crystal.", "Coordinates of k are in the reciprocal axes of the conventional cell."], "structure": {"cell": {"a": 4.242, "c": 12.967}, "sites": [["Rb", "1a", 0, 0, 0], ["Rb", "1b", "1/3", "2/3", 0.4932], ["Pb", "1c", "2/3", "1/3", 0.269], ["Pb", "1c", "2/3", "1/3", 0.7743], ["As", "1a", 0, 0, 0.6688], ["P", "1b", "1/3", "2/3", 0.1707]], "relaxed_in": "r²SCAN+rVV10", "starting_structure": "a calculated one from the Open Quantum Materials Database"}, "values": {"band_gap_eV": 0.76, "gap_type": "indirect", "valence_top_at": "near k = (0.06, 0.04, 0)", "conduction_bottom_at": "Γ", "least_direct_gap_eV": 0.93, "least_direct_gap_at": "near k = (0.03, 0, 0)", "band_gap_with_spin_orbit_eV": 0.56, "least_direct_gap_with_spin_orbit_eV": 0.63}, "ground_state": {"method": "r²SCAN+rVV10", "program": "dft", "energy_above_hull_meV_per_atom": 15, "band_gap_eV": 0.63, "band_gap_with_spin_orbit_eV": 0.45, "magnetic_order": "none"}, "notes_on_the_results": {"notes": ["At their nearest, the two edges' k-points lie 0.15 Å⁻¹ apart.", "The coupling changes the ground state's gap by at most a third, and on average narrows its direct gaps by under a third of the least one, so the bands are taken not to be inverted by it."]}, "run_times": {"this_property": ["HSE06 single point with band energies, 2 runs (6 atoms): 37 s (72 k-points, bands at 3 k-points) and 87 s (144 k-points, bands at 4 k-points) on 16 vCPUs (Intel Xeon).", "HSE06+SOC single point with band energies (6 atoms, 72 k-points, bands at 3 k-points): 5.6 min on 16 vCPUs (Intel Xeon).", "Together these used 2.1 vCPU-hours."]}}